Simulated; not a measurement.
{"formula": "Cs2LiScCl6", "space_group": "R-3m", "property": "point defect", "of": {"defect": "Li vacancy"}, "method": {"name": "HSE06 supercell at one k-point, with the atoms held where r²SCAN+rVV10 left them after a search in PBEsol, and corrected for its size", "program": "VASP 6.6.1, with our DFT code for the band gap and the permittivities, and pydefect 0.10.1 for the correction", "known_error": "This sort of defect wasn't checked systematically, but donors' levels deeper than 0.1 eV were 0.3 eV from measured ones on average, and anion vacancies' 0.5 eV; it binds localised holes less deeply than our study in r²SCAN, by up to 2 eV in the widest gaps."}, "notes": ["Charges from +1 to −1 were calculated, in a supercell of 60 atoms whose images lie 12.5 Å apart. There, at one mean-value k-point, away from Γ, VASP relaxed nine defect structures with PBEsol, and then, with r²SCAN+rVV10, the best at each charge that the defect held. A relaxation stops, often at its first step in the second functional, once it is predicted to gain under 4 meV more in the first or 8 meV in the second, and that gain is counted. One that runs out of steps may have up to 50 meV left. The size correction (after Kumagai and Oba) uses a static permittivity of 7.4 to 8.5 by axis.", "The remaining notes are on the crystal's structure and ground state.", "The gap of a halide in r²SCAN+rVV10 is typically 25 to 35% too narrow, by our tests."], "caution": "Some of these results are doubtful; see the notes after them.", "structure": {"cell": {"a": 7.224, "c": 35.647}, "sites": [["Cs", "6c", 0, 0, 0.1261], ["Cs", "6c", 0, 0, 0.2893], ["Li", "6c", 0, 0, 0.4109], ["Sc", "3a", 0, 0, 0], ["Sc", "3b", 0, 0, 0.5], ["Cl", "18h", 0.1588, 0.8412, 0.4583], ["Cl", "18h", 0.1627, 0.8373, 0.0401]], "relaxed_in": "r²SCAN+rVV10", "starting_structure": "a measured one from the Crystallography Open Database"}, "values": {"host_band_gap_eV": 5.41, "stable_charges": [0, -1], "further_charges_may_be_stable": true, "transition_levels": [{"charges": "0/-1", "above_valence_band_eV": 0.63, "below_conduction_band_eV": 4.78}]}, "ground_state": {"method": "r²SCAN+rVV10", "program": "our DFT code", "energy_above_hull_meV_per_atom": 0, "magnetic_order": "none"}, "notes_on_the_results": {"notes": ["VASP then ran HSE06 on two of the defect's structures and on the perfect cell, with the atoms held. Those are the states that were stable in r²SCAN or might become so, and the hybrid hasn't tested any other charge. The valence-band top is the perfect cell's highest level, moved by r²SCAN's step from its k-point to the true top, and the gap of 5.4 eV is HSE06's by our DFT code.", "As the Fermi level rises through the gap, the defect's charge goes from 0 to −1. (0/−1) lies 0.63 eV above the valence-band top and 4.78 eV below the conduction-band bottom. No positive state was found to be stable in the gap (but no starting structure put a second hole into the first one's distortion).", "Counting from the valence-band top, the study from r²SCAN+rVV10's energies, in the same gap, has (0/−1) at 1.43 eV. That study's energy at a charge of 0 isn't plain r²SCAN's, whose self-interaction tends to spread a carrier. The trapped hole's energy is taken from its orbital, as calculated in the same structure without that carrier.", "At a charge of −1, its 6 nearest Cl (at first 2.52 to 2.61 Å away) move about 0.1 Å outwards. At a charge of 0, with one unpaired electron and 95% of the atoms' spin on two Cl, its 6 nearest Cl (at first 2.52 to 2.61 Å away) move by up to 0.2 Å outwards and 0.2 Å inwards.", "With self-interaction taken out, the study in r²SCAN traps a hole 1.43 eV from the valence-band top, at a charge of 0. Methods can differ by half an eV or more on such a carrier, even on one structure.", "HSE06 often makes so wide a gap too narrow, by a few tenths of an eV or, in the widest, by over 2 eV, so levels may lie further from one edge or both than is given, and one just inside the true gap may be missed."]}, "run_times": {"this_property": ["Our DFT code, r²SCAN single point, 2 runs (20 atoms): 8 s (25 k-points) and 22 s (108 k-points) on 4 vCPUs (AMD EPYC).", "Our DFT code, r²SCAN single point with band energies (20 atoms, 25 k-points, bands at 26 k-points): 11 s on 16 vCPUs (AMD EPYC).", "Our DFT code, r²SCAN single point with band energies (20 atoms, 25 k-points, bands at 3 k-points): 10 s on 4 vCPUs (AMD EPYC).", "Our DFT code, HSE06 single point (20 atoms, 16 k-points): 31 s on 16 vCPUs (AMD EPYC).", "Our DFT code, r²SCAN single point with band energies (20 atoms, 32 k-points, bands at 4 k-points): 24 s on 4 vCPUs (Intel Xeon).", "Our DFT code, r²SCAN DFPT Γ-point phonons, permittivity and Born charges with their ground state (20 atoms, 25 k-points, further k-points of its own for the field's response): 31 s on 16 vCPUs (AMD EPYC).", "pydefect, finite-size charge corrections, 17 runs: 2 to 4 s each on 4 vCPUs (AMD EPYC), summing to 46 s.", "Its runs, timed or not, include those on the perfect crystal, and the semilocal search for the defect's structures."]}}